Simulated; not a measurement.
{"series": "O K edges: oxygen vacancies in amorphous In–Ga–Zn oxides with In:Zn = 2:1", "what_changes": "Ga's share of the cations, and the rate of cooling where the members' names differ in it", "about": "These values are gathered from the members' own records, and the series may have further members that aren't given here. A pair of members is compared in the methods that have both. The methods disagree on it if two put it in opposite orders, each by more than any stated margin, and it's otherwise too close to tell if one is within that margin. Signs are counted likewise. A percentage is null where the mean size is within the margin. Agreement between methods doesn't show that they're right.", "quantities": [{"quantity": "the mean over a film of the change from the perfect film in the edge of the most changed O within 4 Å at charge +2, in eV", "methods_and_checks": ["Plane-wave PAW DFT in VASP 6.6.1, with the potentials In_d, Ga_d_GW, Zn, O and H, at 450 eV, in a periodic amorphous cell of about 72 metal atoms, made self-consistent at the one k-point (¼, ¼, ¼). Each run begins with a rough one in PBEsol, which in a charged cell gives a BRMIX warning, as it starts from neutral atoms. Every run is a single point at a structure that r²SCAN relaxed in our DFT code, in a cell that a learned potential had quenched. A defect's structure is a minimum from a search about one site. It needn't be the lowest there, nor its charge the stable one. The cell has one defect for about 100 O, and a uniform background cancels any charge. Its O are matched to the perfect film's by the least movement, which also names any vacant site, and a distance from the defect is from the nearest of that site and its H. The O K edge is the absorption of X-rays by one O's 1s electron, in the dipole approximation, as the mean of three polarisations. The cell is made self-consistent, without spin, with a whole 1s electron or half of one taken from that O and from the cell, in the meta-GGA r²SCAN or LAK. With that density held, the empty levels are found at four special k-points. A line's energy is its level, plus the cost in total energy of the whole hole in the same functional, plus one constant for each method, which puts crystalline ZnO's highest peak at 537.6 eV, the median of seven published spectra, which span 1.1 eV. Lines are Gaussians, 1 eV wide at half height, and there are no vibrations or excitations of a second electron. Everything is for 528 to 548 eV. The edge is where the cross-section first reaches 0.25 Mb, the mean energy is weighted by it, and a peak is a maximum that stands out by 3% of the highest. An initial-state shift is the depth of r²SCAN's 1s level with no hole, less the mean in the perfect cell. For that, the levels of the half of the atoms that lie furthest from the defect are aligned with the perfect cell's. The O is the hydroxyl's, or at a vacancy the one within 4 Å whose level the vacancy changes most, up or down. It's compared with the O at the same site of the perfect film. A film's spectrum would be the mean over all its O. In, Ga and Zn count as bonded to O within 2.65, 2.35 and 2.5 Å, and to H within 2.45, 2.2 and 2.25, and H to O within 1.3. At three sites in r²SCAN with a whole hole, a 3×3×3 mesh in place of the four k-points changed the cross-section by 1% on average, and moved the edge and peaks by at most 0.1 eV, though a faint peak can come or go. No larger cell was tried, and no second code has repeated a spectrum. Six measured peaks of crystalline β-Ga₂O₃, In₂O₃ and Mg(OH)₂ were compared with our nearest ones. On the scale that we had fixed beforehand, from the highest peaks of ZnO and MgO, r²SCAN's with a whole hole were 1.0 eV off on average, or 30% of the peaks' spacing, which misses our bar of 15%. That matched different peaks of MgO, so after seeing the spectra we set the scale here on ZnO alone. On it the miss is 0.5 eV (15%) with a whole hole in either functional, which is no fresh test. Half a hole does as well on the oxides, but gives no separate first peak in the hydroxide. The heights weren't checked, and we found no measured spectrum of a film like these or of a defect. Sites with no such form, which can be most of them, give no value. Two sites that lead to one form count once, and a quantity is over those that have it in all its methods. The methods share their atoms, so they can agree on a difference that is only the sample's scatter."], "members": [{"member": "In:Ga:Zn = 2:0:1, cooled at 30 K/ps", "note": "Over 35 values, with a standard error of about 0.06. In 11, the form lies over another that a wider search found at its site. In 13, the form leaves a lasting rearrangement of the film. In 1, the form relaxes to another structure in HSE06.", "r²SCAN, whole hole": -0.22, "r²SCAN, half a hole": -0.25, "LAK, whole hole": -0.26}, {"member": "In:Ga:Zn = 2:1:1, cooled at 10 K/ps", "note": "Over 34 values, with a standard error of about 0.07. In 4, the form lies over another that a wider search found at its site. In 1, the form relaxes to another structure in HSE06. In 16, the form leaves a lasting rearrangement of the film.", "r²SCAN, whole hole": -0.07, "r²SCAN, half a hole": -0.15, "LAK, whole hole": -0.11}, {"member": "In:Ga:Zn = 2:3:1, cooled at 10 K/ps", "note": "Over 36 values, with a standard error of about 0.08. In 15, the form leaves a lasting rearrangement of the film. In 6, the form lies over another that a wider search found at its site.", "r²SCAN, whole hole": -0.03, "r²SCAN, half a hole": -0.07, "LAK, whole hole": -0.07}], "agreement": {"margin": 0.12, "all methods": {"on_each_member's_sign": {"agree": 1, "disagree": 0, "too_close_to_tell": 2}, "on_each_pair's_order": {"agree": 1, "disagree": 0, "too_close_to_tell": 2}}, "r²SCAN, half a hole against r²SCAN, whole hole": {"on_each_member's_sign": {"agree": 1, "disagree": 0, "too_close_to_tell": 2}, "on_each_pair's_order": {"agree": 1, "disagree": 0, "too_close_to_tell": 2}, "mean_difference": -0.05, "mean_absolute_difference_as_percent_of_the_mean_size": null, "mean_absolute_difference_in_changes_between_members_as_percent_of_their_mean_size": 26.3}, "LAK, whole hole against r²SCAN, whole hole": {"on_each_member's_sign": {"agree": 1, "disagree": 0, "too_close_to_tell": 2}, "on_each_pair's_order": {"agree": 2, "disagree": 0, "too_close_to_tell": 1}, "mean_difference": -0.04, "mean_absolute_difference_as_percent_of_the_mean_size": null, "mean_absolute_difference_in_changes_between_members_as_percent_of_their_mean_size": 0.0}}}, {"quantity": "the mean over a film of the change from the perfect film in the edge of the most changed O within 4 Å at charge 0, in eV", "methods_and_checks": ["Plane-wave PAW DFT in VASP 6.6.1, with the potentials In_d, Ga_d_GW, Zn, O and H, at 450 eV, in a periodic amorphous cell of about 72 metal atoms, made self-consistent at the one k-point (¼, ¼, ¼). Each run begins with a rough one in PBEsol, which in a charged cell gives a BRMIX warning, as it starts from neutral atoms. Every run is a single point at a structure that r²SCAN relaxed in our DFT code, in a cell that a learned potential had quenched. A defect's structure is a minimum from a search about one site. It needn't be the lowest there, nor its charge the stable one. The cell has one defect for about 100 O, and a uniform background cancels any charge. Its O are matched to the perfect film's by the least movement, which also names any vacant site, and a distance from the defect is from the nearest of that site and its H. The O K edge is the absorption of X-rays by one O's 1s electron, in the dipole approximation, as the mean of three polarisations. The cell is made self-consistent, without spin, with a whole 1s electron or half of one taken from that O and from the cell, in the meta-GGA r²SCAN or LAK. With that density held, the empty levels are found at four special k-points. A line's energy is its level, plus the cost in total energy of the whole hole in the same functional, plus one constant for each method, which puts crystalline ZnO's highest peak at 537.6 eV, the median of seven published spectra, which span 1.1 eV. Lines are Gaussians, 1 eV wide at half height, and there are no vibrations or excitations of a second electron. Everything is for 528 to 548 eV. The edge is where the cross-section first reaches 0.25 Mb, the mean energy is weighted by it, and a peak is a maximum that stands out by 3% of the highest. An initial-state shift is the depth of r²SCAN's 1s level with no hole, less the mean in the perfect cell. For that, the levels of the half of the atoms that lie furthest from the defect are aligned with the perfect cell's. The O is the hydroxyl's, or at a vacancy the one within 4 Å whose level the vacancy changes most, up or down. It's compared with the O at the same site of the perfect film. A film's spectrum would be the mean over all its O. In, Ga and Zn count as bonded to O within 2.65, 2.35 and 2.5 Å, and to H within 2.45, 2.2 and 2.25, and H to O within 1.3. At three sites in r²SCAN with a whole hole, a 3×3×3 mesh in place of the four k-points changed the cross-section by 1% on average, and moved the edge and peaks by at most 0.1 eV, though a faint peak can come or go. No larger cell was tried, and no second code has repeated a spectrum. Six measured peaks of crystalline β-Ga₂O₃, In₂O₃ and Mg(OH)₂ were compared with our nearest ones. On the scale that we had fixed beforehand, from the highest peaks of ZnO and MgO, r²SCAN's with a whole hole were 1.0 eV off on average, or 30% of the peaks' spacing, which misses our bar of 15%. That matched different peaks of MgO, so after seeing the spectra we set the scale here on ZnO alone. On it the miss is 0.5 eV (15%) with a whole hole in either functional, which is no fresh test. Half a hole does as well on the oxides, but gives no separate first peak in the hydroxide. The heights weren't checked, and we found no measured spectrum of a film like these or of a defect. Sites with no such form, which can be most of them, give no value. Two sites that lead to one form count once, and a quantity is over those that have it in all its methods. The methods share their atoms, so they can agree on a difference that is only the sample's scatter."], "members": [{"member": "In:Ga:Zn = 2:0:1, cooled at 30 K/ps", "note": "Over 23 values, with a standard error of about 0.08. In 9, the form is shallow in r²SCAN, and may ionise in a larger cell. In 7, the form leaves a lasting rearrangement of the film. In 2, the form relaxes to another structure in HSE06.", "r²SCAN, whole hole": -0.3, "r²SCAN, half a hole": -0.39, "LAK, whole hole": -0.31}, {"member": "In:Ga:Zn = 2:1:1, cooled at 10 K/ps", "note": "Over 33 values, with a standard error of about 0.06. In 4, the form leaves a lasting rearrangement of the film. In 3, the form is shallow in r²SCAN, and may ionise in a larger cell. In 1, the form lies over another that a wider search found at its site.", "r²SCAN, whole hole": -0.33, "r²SCAN, half a hole": -0.42, "LAK, whole hole": -0.35}, {"member": "In:Ga:Zn = 2:3:1, cooled at 10 K/ps", "note": "Over 32 values, with a standard error of about 0.07. In 1, the form is shallow in r²SCAN, and may ionise in a larger cell. In 3, the form leaves a lasting rearrangement of the film.", "r²SCAN, whole hole": -0.24, "r²SCAN, half a hole": -0.36, "LAK, whole hole": -0.24}], "agreement": {"margin": 0.12, "all methods": {"on_each_member's_sign": {"agree": 3, "disagree": 0}, "on_each_pair's_order": {"agree": 0, "disagree": 0, "too_close_to_tell": 3}}, "r²SCAN, half a hole against r²SCAN, whole hole": {"on_each_member's_sign": {"agree": 3, "disagree": 0}, "on_each_pair's_order": {"agree": 0, "disagree": 0, "too_close_to_tell": 3}, "mean_difference": -0.1, "mean_absolute_difference_as_percent_of_the_mean_size": 34.5, "mean_absolute_difference_in_changes_between_members_as_percent_of_their_mean_size": null}, "LAK, whole hole against r²SCAN, whole hole": {"on_each_member's_sign": {"agree": 3, "disagree": 0}, "on_each_pair's_order": {"agree": 0, "disagree": 0, "too_close_to_tell": 3}, "mean_difference": -0.01, "mean_absolute_difference_as_percent_of_the_mean_size": 3.4, "mean_absolute_difference_in_changes_between_members_as_percent_of_their_mean_size": null}}}, {"quantity": "the mean over a film of the change from the perfect film in the mean energy of the most changed O within 4 Å at charge +2, in eV", "methods_and_checks": ["Plane-wave PAW DFT in VASP 6.6.1, with the potentials In_d, Ga_d_GW, Zn, O and H, at 450 eV, in a periodic amorphous cell of about 72 metal atoms, made self-consistent at the one k-point (¼, ¼, ¼). Each run begins with a rough one in PBEsol, which in a charged cell gives a BRMIX warning, as it starts from neutral atoms. Every run is a single point at a structure that r²SCAN relaxed in our DFT code, in a cell that a learned potential had quenched. A defect's structure is a minimum from a search about one site. It needn't be the lowest there, nor its charge the stable one. The cell has one defect for about 100 O, and a uniform background cancels any charge. Its O are matched to the perfect film's by the least movement, which also names any vacant site, and a distance from the defect is from the nearest of that site and its H. The O K edge is the absorption of X-rays by one O's 1s electron, in the dipole approximation, as the mean of three polarisations. The cell is made self-consistent, without spin, with a whole 1s electron or half of one taken from that O and from the cell, in the meta-GGA r²SCAN or LAK. With that density held, the empty levels are found at four special k-points. A line's energy is its level, plus the cost in total energy of the whole hole in the same functional, plus one constant for each method, which puts crystalline ZnO's highest peak at 537.6 eV, the median of seven published spectra, which span 1.1 eV. Lines are Gaussians, 1 eV wide at half height, and there are no vibrations or excitations of a second electron. Everything is for 528 to 548 eV. The edge is where the cross-section first reaches 0.25 Mb, the mean energy is weighted by it, and a peak is a maximum that stands out by 3% of the highest. An initial-state shift is the depth of r²SCAN's 1s level with no hole, less the mean in the perfect cell. For that, the levels of the half of the atoms that lie furthest from the defect are aligned with the perfect cell's. The O is the hydroxyl's, or at a vacancy the one within 4 Å whose level the vacancy changes most, up or down. It's compared with the O at the same site of the perfect film. A film's spectrum would be the mean over all its O. In, Ga and Zn count as bonded to O within 2.65, 2.35 and 2.5 Å, and to H within 2.45, 2.2 and 2.25, and H to O within 1.3. At three sites in r²SCAN with a whole hole, a 3×3×3 mesh in place of the four k-points changed the cross-section by 1% on average, and moved the edge and peaks by at most 0.1 eV, though a faint peak can come or go. No larger cell was tried, and no second code has repeated a spectrum. Six measured peaks of crystalline β-Ga₂O₃, In₂O₃ and Mg(OH)₂ were compared with our nearest ones. On the scale that we had fixed beforehand, from the highest peaks of ZnO and MgO, r²SCAN's with a whole hole were 1.0 eV off on average, or 30% of the peaks' spacing, which misses our bar of 15%. That matched different peaks of MgO, so after seeing the spectra we set the scale here on ZnO alone. On it the miss is 0.5 eV (15%) with a whole hole in either functional, which is no fresh test. Half a hole does as well on the oxides, but gives no separate first peak in the hydroxide. The heights weren't checked, and we found no measured spectrum of a film like these or of a defect. Sites with no such form, which can be most of them, give no value. Two sites that lead to one form count once, and a quantity is over those that have it in all its methods. The methods share their atoms, so they can agree on a difference that is only the sample's scatter."], "members": [{"member": "In:Ga:Zn = 2:0:1, cooled at 30 K/ps", "note": "Over 35 values, with a standard error of about 0.04. In 11, the form lies over another that a wider search found at its site. In 13, the form leaves a lasting rearrangement of the film. In 1, the form relaxes to another structure in HSE06.", "r²SCAN, whole hole": -0.13, "r²SCAN, half a hole": -0.19, "LAK, whole hole": -0.16}, {"member": "In:Ga:Zn = 2:1:1, cooled at 10 K/ps", "note": "Over 34 values, with a standard error of about 0.04. In 4, the form lies over another that a wider search found at its site. In 1, the form relaxes to another structure in HSE06. In 16, the form leaves a lasting rearrangement of the film.", "r²SCAN, whole hole": -0.08, "r²SCAN, half a hole": -0.14, "LAK, whole hole": -0.1}, {"member": "In:Ga:Zn = 2:3:1, cooled at 10 K/ps", "note": "Over 36 values, with a standard error of about 0.05. In 15, the form leaves a lasting rearrangement of the film. In 6, the form lies over another that a wider search found at its site.", "r²SCAN, whole hole": -0.16, "r²SCAN, half a hole": -0.19, "LAK, whole hole": -0.17}], "agreement": {"margin": 0.07, "all methods": {"on_each_member's_sign": {"agree": 3, "disagree": 0}, "on_each_pair's_order": {"agree": 0, "disagree": 0, "too_close_to_tell": 3}}, "r²SCAN, half a hole against r²SCAN, whole hole": {"on_each_member's_sign": {"agree": 3, "disagree": 0}, "on_each_pair's_order": {"agree": 0, "disagree": 0, "too_close_to_tell": 3}, "mean_difference": -0.05, "mean_absolute_difference_as_percent_of_the_mean_size": 40.5, "mean_absolute_difference_in_changes_between_members_as_percent_of_their_mean_size": null}, "LAK, whole hole against r²SCAN, whole hole": {"on_each_member's_sign": {"agree": 3, "disagree": 0}, "on_each_pair's_order": {"agree": 0, "disagree": 0, "too_close_to_tell": 3}, "mean_difference": -0.02, "mean_absolute_difference_as_percent_of_the_mean_size": 16.2, "mean_absolute_difference_in_changes_between_members_as_percent_of_their_mean_size": null}}}, {"quantity": "the mean over a film of the change from the perfect film in the mean energy of the most changed O within 4 Å at charge 0, in eV", "methods_and_checks": ["Plane-wave PAW DFT in VASP 6.6.1, with the potentials In_d, Ga_d_GW, Zn, O and H, at 450 eV, in a periodic amorphous cell of about 72 metal atoms, made self-consistent at the one k-point (¼, ¼, ¼). Each run begins with a rough one in PBEsol, which in a charged cell gives a BRMIX warning, as it starts from neutral atoms. Every run is a single point at a structure that r²SCAN relaxed in our DFT code, in a cell that a learned potential had quenched. A defect's structure is a minimum from a search about one site. It needn't be the lowest there, nor its charge the stable one. The cell has one defect for about 100 O, and a uniform background cancels any charge. Its O are matched to the perfect film's by the least movement, which also names any vacant site, and a distance from the defect is from the nearest of that site and its H. The O K edge is the absorption of X-rays by one O's 1s electron, in the dipole approximation, as the mean of three polarisations. The cell is made self-consistent, without spin, with a whole 1s electron or half of one taken from that O and from the cell, in the meta-GGA r²SCAN or LAK. With that density held, the empty levels are found at four special k-points. A line's energy is its level, plus the cost in total energy of the whole hole in the same functional, plus one constant for each method, which puts crystalline ZnO's highest peak at 537.6 eV, the median of seven published spectra, which span 1.1 eV. Lines are Gaussians, 1 eV wide at half height, and there are no vibrations or excitations of a second electron. Everything is for 528 to 548 eV. The edge is where the cross-section first reaches 0.25 Mb, the mean energy is weighted by it, and a peak is a maximum that stands out by 3% of the highest. An initial-state shift is the depth of r²SCAN's 1s level with no hole, less the mean in the perfect cell. For that, the levels of the half of the atoms that lie furthest from the defect are aligned with the perfect cell's. The O is the hydroxyl's, or at a vacancy the one within 4 Å whose level the vacancy changes most, up or down. It's compared with the O at the same site of the perfect film. A film's spectrum would be the mean over all its O. In, Ga and Zn count as bonded to O within 2.65, 2.35 and 2.5 Å, and to H within 2.45, 2.2 and 2.25, and H to O within 1.3. At three sites in r²SCAN with a whole hole, a 3×3×3 mesh in place of the four k-points changed the cross-section by 1% on average, and moved the edge and peaks by at most 0.1 eV, though a faint peak can come or go. No larger cell was tried, and no second code has repeated a spectrum. Six measured peaks of crystalline β-Ga₂O₃, In₂O₃ and Mg(OH)₂ were compared with our nearest ones. On the scale that we had fixed beforehand, from the highest peaks of ZnO and MgO, r²SCAN's with a whole hole were 1.0 eV off on average, or 30% of the peaks' spacing, which misses our bar of 15%. That matched different peaks of MgO, so after seeing the spectra we set the scale here on ZnO alone. On it the miss is 0.5 eV (15%) with a whole hole in either functional, which is no fresh test. Half a hole does as well on the oxides, but gives no separate first peak in the hydroxide. The heights weren't checked, and we found no measured spectrum of a film like these or of a defect. Sites with no such form, which can be most of them, give no value. Two sites that lead to one form count once, and a quantity is over those that have it in all its methods. The methods share their atoms, so they can agree on a difference that is only the sample's scatter."], "members": [{"member": "In:Ga:Zn = 2:0:1, cooled at 30 K/ps", "note": "Over 23 values, with a standard error of about 0.03. In 9, the form is shallow in r²SCAN, and may ionise in a larger cell. In 7, the form leaves a lasting rearrangement of the film. In 2, the form relaxes to another structure in HSE06.", "r²SCAN, whole hole": -0.09, "r²SCAN, half a hole": -0.2, "LAK, whole hole": -0.1}, {"member": "In:Ga:Zn = 2:1:1, cooled at 10 K/ps", "note": "Over 33 values, with a standard error of about 0.04. In 4, the form leaves a lasting rearrangement of the film. In 3, the form is shallow in r²SCAN, and may ionise in a larger cell. In 1, the form lies over another that a wider search found at its site.", "r²SCAN, whole hole": -0.03, "r²SCAN, half a hole": -0.14, "LAK, whole hole": -0.03}, {"member": "In:Ga:Zn = 2:3:1, cooled at 10 K/ps", "note": "Over 32 values, with a standard error of about 0.05. In 1, the form is shallow in r²SCAN, and may ionise in a larger cell. In 3, the form leaves a lasting rearrangement of the film.", "r²SCAN, whole hole": -0.05, "r²SCAN, half a hole": -0.12, "LAK, whole hole": -0.06}], "agreement": {"margin": 0.07, "all methods": {"on_each_member's_sign": {"agree": 1, "disagree": 0, "too_close_to_tell": 2}, "on_each_pair's_order": {"agree": 0, "disagree": 0, "too_close_to_tell": 3}}, "r²SCAN, half a hole against r²SCAN, whole hole": {"on_each_member's_sign": {"agree": 1, "disagree": 0, "too_close_to_tell": 2}, "on_each_pair's_order": {"agree": 0, "disagree": 0, "too_close_to_tell": 3}, "mean_difference": -0.0967, "mean_absolute_difference_as_percent_of_the_mean_size": null, "mean_absolute_difference_in_changes_between_members_as_percent_of_their_mean_size": null}, "LAK, whole hole against r²SCAN, whole hole": {"on_each_member's_sign": {"agree": 1, "disagree": 0, "too_close_to_tell": 2}, "on_each_pair's_order": {"agree": 0, "disagree": 0, "too_close_to_tell": 3}, "mean_difference": -0.00667, "mean_absolute_difference_as_percent_of_the_mean_size": null, "mean_absolute_difference_in_changes_between_members_as_percent_of_their_mean_size": null}}}, {"quantity": "the mean over a film of the edge of the most changed O within 4 Å at charge +2, in eV", "methods_and_checks": ["Plane-wave PAW DFT in VASP 6.6.1, with the potentials In_d, Ga_d_GW, Zn, O and H, at 450 eV, in a periodic amorphous cell of about 72 metal atoms, made self-consistent at the one k-point (¼, ¼, ¼). Each run begins with a rough one in PBEsol, which in a charged cell gives a BRMIX warning, as it starts from neutral atoms. Every run is a single point at a structure that r²SCAN relaxed in our DFT code, in a cell that a learned potential had quenched. A defect's structure is a minimum from a search about one site. It needn't be the lowest there, nor its charge the stable one. The cell has one defect for about 100 O, and a uniform background cancels any charge. Its O are matched to the perfect film's by the least movement, which also names any vacant site, and a distance from the defect is from the nearest of that site and its H. The O K edge is the absorption of X-rays by one O's 1s electron, in the dipole approximation, as the mean of three polarisations. The cell is made self-consistent, without spin, with a whole 1s electron or half of one taken from that O and from the cell, in the meta-GGA r²SCAN or LAK. With that density held, the empty levels are found at four special k-points. A line's energy is its level, plus the cost in total energy of the whole hole in the same functional, plus one constant for each method, which puts crystalline ZnO's highest peak at 537.6 eV, the median of seven published spectra, which span 1.1 eV. Lines are Gaussians, 1 eV wide at half height, and there are no vibrations or excitations of a second electron. Everything is for 528 to 548 eV. The edge is where the cross-section first reaches 0.25 Mb, the mean energy is weighted by it, and a peak is a maximum that stands out by 3% of the highest. An initial-state shift is the depth of r²SCAN's 1s level with no hole, less the mean in the perfect cell. For that, the levels of the half of the atoms that lie furthest from the defect are aligned with the perfect cell's. The O is the hydroxyl's, or at a vacancy the one within 4 Å whose level the vacancy changes most, up or down. It's compared with the O at the same site of the perfect film. A film's spectrum would be the mean over all its O. In, Ga and Zn count as bonded to O within 2.65, 2.35 and 2.5 Å, and to H within 2.45, 2.2 and 2.25, and H to O within 1.3. At three sites in r²SCAN with a whole hole, a 3×3×3 mesh in place of the four k-points changed the cross-section by 1% on average, and moved the edge and peaks by at most 0.1 eV, though a faint peak can come or go. No larger cell was tried, and no second code has repeated a spectrum. Six measured peaks of crystalline β-Ga₂O₃, In₂O₃ and Mg(OH)₂ were compared with our nearest ones. On the scale that we had fixed beforehand, from the highest peaks of ZnO and MgO, r²SCAN's with a whole hole were 1.0 eV off on average, or 30% of the peaks' spacing, which misses our bar of 15%. That matched different peaks of MgO, so after seeing the spectra we set the scale here on ZnO alone. On it the miss is 0.5 eV (15%) with a whole hole in either functional, which is no fresh test. Half a hole does as well on the oxides, but gives no separate first peak in the hydroxide. The heights weren't checked, and we found no measured spectrum of a film like these or of a defect. Sites with no such form, which can be most of them, give no value. Two sites that lead to one form count once, and a quantity is over those that have it in all its methods. The methods share their atoms, so they can agree on a difference that is only the sample's scatter."], "members": [{"member": "In:Ga:Zn = 2:0:1, cooled at 30 K/ps", "note": "Over 35 values, with a standard error of about 0.05. In 11, the form lies over another that a wider search found at its site. In 13, the form leaves a lasting rearrangement of the film. In 1, the form relaxes to another structure in HSE06.", "r²SCAN, whole hole": 531.26, "r²SCAN, half a hole": 531.05, "LAK, whole hole": 531.17}, {"member": "In:Ga:Zn = 2:1:1, cooled at 10 K/ps", "note": "Over 34 values, with a standard error of about 0.09. In 4, the form lies over another that a wider search found at its site. In 1, the form relaxes to another structure in HSE06. In 16, the form leaves a lasting rearrangement of the film.", "r²SCAN, whole hole": 531.74, "r²SCAN, half a hole": 531.6, "LAK, whole hole": 531.64}, {"member": "In:Ga:Zn = 2:3:1, cooled at 10 K/ps", "note": "Over 36 values, with a standard error of about 0.09. In 15, the form leaves a lasting rearrangement of the film. In 6, the form lies over another that a wider search found at its site.", "r²SCAN, whole hole": 532.01, "r²SCAN, half a hole": 531.91, "LAK, whole hole": 531.92}], "agreement": {"margin": 0.13, "all methods": {"on_each_member's_sign": {"agree": 3, "disagree": 0}, "on_each_pair's_order": {"agree": 3, "disagree": 0}}, "r²SCAN, half a hole against r²SCAN, whole hole": {"on_each_member's_sign": {"agree": 3, "disagree": 0}, "on_each_pair's_order": {"agree": 3, "disagree": 0}, "mean_difference": -0.15, "mean_absolute_difference_as_percent_of_the_mean_size": 0.0, "mean_absolute_difference_in_changes_between_members_as_percent_of_their_mean_size": 14.7}, "LAK, whole hole against r²SCAN, whole hole": {"on_each_member's_sign": {"agree": 3, "disagree": 0}, "on_each_pair's_order": {"agree": 3, "disagree": 0}, "mean_difference": -0.0933, "mean_absolute_difference_as_percent_of_the_mean_size": 0.0, "mean_absolute_difference_in_changes_between_members_as_percent_of_their_mean_size": 1.3}}}, {"quantity": "the mean over a film of the edge of the most changed O within 4 Å at charge 0, in eV", "methods_and_checks": ["Plane-wave PAW DFT in VASP 6.6.1, with the potentials In_d, Ga_d_GW, Zn, O and H, at 450 eV, in a periodic amorphous cell of about 72 metal atoms, made self-consistent at the one k-point (¼, ¼, ¼). Each run begins with a rough one in PBEsol, which in a charged cell gives a BRMIX warning, as it starts from neutral atoms. Every run is a single point at a structure that r²SCAN relaxed in our DFT code, in a cell that a learned potential had quenched. A defect's structure is a minimum from a search about one site. It needn't be the lowest there, nor its charge the stable one. The cell has one defect for about 100 O, and a uniform background cancels any charge. Its O are matched to the perfect film's by the least movement, which also names any vacant site, and a distance from the defect is from the nearest of that site and its H. The O K edge is the absorption of X-rays by one O's 1s electron, in the dipole approximation, as the mean of three polarisations. The cell is made self-consistent, without spin, with a whole 1s electron or half of one taken from that O and from the cell, in the meta-GGA r²SCAN or LAK. With that density held, the empty levels are found at four special k-points. A line's energy is its level, plus the cost in total energy of the whole hole in the same functional, plus one constant for each method, which puts crystalline ZnO's highest peak at 537.6 eV, the median of seven published spectra, which span 1.1 eV. Lines are Gaussians, 1 eV wide at half height, and there are no vibrations or excitations of a second electron. Everything is for 528 to 548 eV. The edge is where the cross-section first reaches 0.25 Mb, the mean energy is weighted by it, and a peak is a maximum that stands out by 3% of the highest. An initial-state shift is the depth of r²SCAN's 1s level with no hole, less the mean in the perfect cell. For that, the levels of the half of the atoms that lie furthest from the defect are aligned with the perfect cell's. The O is the hydroxyl's, or at a vacancy the one within 4 Å whose level the vacancy changes most, up or down. It's compared with the O at the same site of the perfect film. A film's spectrum would be the mean over all its O. In, Ga and Zn count as bonded to O within 2.65, 2.35 and 2.5 Å, and to H within 2.45, 2.2 and 2.25, and H to O within 1.3. At three sites in r²SCAN with a whole hole, a 3×3×3 mesh in place of the four k-points changed the cross-section by 1% on average, and moved the edge and peaks by at most 0.1 eV, though a faint peak can come or go. No larger cell was tried, and no second code has repeated a spectrum. Six measured peaks of crystalline β-Ga₂O₃, In₂O₃ and Mg(OH)₂ were compared with our nearest ones. On the scale that we had fixed beforehand, from the highest peaks of ZnO and MgO, r²SCAN's with a whole hole were 1.0 eV off on average, or 30% of the peaks' spacing, which misses our bar of 15%. That matched different peaks of MgO, so after seeing the spectra we set the scale here on ZnO alone. On it the miss is 0.5 eV (15%) with a whole hole in either functional, which is no fresh test. Half a hole does as well on the oxides, but gives no separate first peak in the hydroxide. The heights weren't checked, and we found no measured spectrum of a film like these or of a defect. Sites with no such form, which can be most of them, give no value. Two sites that lead to one form count once, and a quantity is over those that have it in all its methods. The methods share their atoms, so they can agree on a difference that is only the sample's scatter."], "members": [{"member": "In:Ga:Zn = 2:0:1, cooled at 30 K/ps", "note": "Over 23 values, with a standard error of about 0.10. In 9, the form is shallow in r²SCAN, and may ionise in a larger cell. In 7, the form leaves a lasting rearrangement of the film. In 2, the form relaxes to another structure in HSE06.", "r²SCAN, whole hole": 531.11, "r²SCAN, half a hole": 530.84, "LAK, whole hole": 531.06}, {"member": "In:Ga:Zn = 2:1:1, cooled at 10 K/ps", "note": "Over 33 values, with a standard error of about 0.07. In 4, the form leaves a lasting rearrangement of the film. In 3, the form is shallow in r²SCAN, and may ionise in a larger cell. In 1, the form lies over another that a wider search found at its site.", "r²SCAN, whole hole": 531.43, "r²SCAN, half a hole": 531.23, "LAK, whole hole": 531.36}, {"member": "In:Ga:Zn = 2:3:1, cooled at 10 K/ps", "note": "Over 32 values, with a standard error of about 0.11. In 1, the form is shallow in r²SCAN, and may ionise in a larger cell. In 3, the form leaves a lasting rearrangement of the film.", "r²SCAN, whole hole": 531.83, "r²SCAN, half a hole": 531.68, "LAK, whole hole": 531.78}], "agreement": {"margin": 0.16, "all methods": {"on_each_member's_sign": {"agree": 3, "disagree": 0}, "on_each_pair's_order": {"agree": 3, "disagree": 0}}, "r²SCAN, half a hole against r²SCAN, whole hole": {"on_each_member's_sign": {"agree": 3, "disagree": 0}, "on_each_pair's_order": {"agree": 3, "disagree": 0}, "mean_difference": -0.207, "mean_absolute_difference_as_percent_of_the_mean_size": 0.0, "mean_absolute_difference_in_changes_between_members_as_percent_of_their_mean_size": 16.7}, "LAK, whole hole against r²SCAN, whole hole": {"on_each_member's_sign": {"agree": 3, "disagree": 0}, "on_each_pair's_order": {"agree": 3, "disagree": 0}, "mean_difference": -0.0567, "mean_absolute_difference_as_percent_of_the_mean_size": 0.0, "mean_absolute_difference_in_changes_between_members_as_percent_of_their_mean_size": 2.8}}}, {"quantity": "the mean over a film of the mean energy of the most changed O within 4 Å at charge +2, in eV", "methods_and_checks": ["Plane-wave PAW DFT in VASP 6.6.1, with the potentials In_d, Ga_d_GW, Zn, O and H, at 450 eV, in a periodic amorphous cell of about 72 metal atoms, made self-consistent at the one k-point (¼, ¼, ¼). Each run begins with a rough one in PBEsol, which in a charged cell gives a BRMIX warning, as it starts from neutral atoms. Every run is a single point at a structure that r²SCAN relaxed in our DFT code, in a cell that a learned potential had quenched. A defect's structure is a minimum from a search about one site. It needn't be the lowest there, nor its charge the stable one. The cell has one defect for about 100 O, and a uniform background cancels any charge. Its O are matched to the perfect film's by the least movement, which also names any vacant site, and a distance from the defect is from the nearest of that site and its H. The O K edge is the absorption of X-rays by one O's 1s electron, in the dipole approximation, as the mean of three polarisations. The cell is made self-consistent, without spin, with a whole 1s electron or half of one taken from that O and from the cell, in the meta-GGA r²SCAN or LAK. With that density held, the empty levels are found at four special k-points. A line's energy is its level, plus the cost in total energy of the whole hole in the same functional, plus one constant for each method, which puts crystalline ZnO's highest peak at 537.6 eV, the median of seven published spectra, which span 1.1 eV. Lines are Gaussians, 1 eV wide at half height, and there are no vibrations or excitations of a second electron. Everything is for 528 to 548 eV. The edge is where the cross-section first reaches 0.25 Mb, the mean energy is weighted by it, and a peak is a maximum that stands out by 3% of the highest. An initial-state shift is the depth of r²SCAN's 1s level with no hole, less the mean in the perfect cell. For that, the levels of the half of the atoms that lie furthest from the defect are aligned with the perfect cell's. The O is the hydroxyl's, or at a vacancy the one within 4 Å whose level the vacancy changes most, up or down. It's compared with the O at the same site of the perfect film. A film's spectrum would be the mean over all its O. In, Ga and Zn count as bonded to O within 2.65, 2.35 and 2.5 Å, and to H within 2.45, 2.2 and 2.25, and H to O within 1.3. At three sites in r²SCAN with a whole hole, a 3×3×3 mesh in place of the four k-points changed the cross-section by 1% on average, and moved the edge and peaks by at most 0.1 eV, though a faint peak can come or go. No larger cell was tried, and no second code has repeated a spectrum. Six measured peaks of crystalline β-Ga₂O₃, In₂O₃ and Mg(OH)₂ were compared with our nearest ones. On the scale that we had fixed beforehand, from the highest peaks of ZnO and MgO, r²SCAN's with a whole hole were 1.0 eV off on average, or 30% of the peaks' spacing, which misses our bar of 15%. That matched different peaks of MgO, so after seeing the spectra we set the scale here on ZnO alone. On it the miss is 0.5 eV (15%) with a whole hole in either functional, which is no fresh test. Half a hole does as well on the oxides, but gives no separate first peak in the hydroxide. The heights weren't checked, and we found no measured spectrum of a film like these or of a defect. Sites with no such form, which can be most of them, give no value. Two sites that lead to one form count once, and a quantity is over those that have it in all its methods. The methods share their atoms, so they can agree on a difference that is only the sample's scatter."], "members": [{"member": "In:Ga:Zn = 2:0:1, cooled at 30 K/ps", "note": "Over 35 values, with a standard error of about 0.03. In 11, the form lies over another that a wider search found at its site. In 13, the form leaves a lasting rearrangement of the film. In 1, the form relaxes to another structure in HSE06.", "r²SCAN, whole hole": 538.2, "r²SCAN, half a hole": 538.27, "LAK, whole hole": 538.17}, {"member": "In:Ga:Zn = 2:1:1, cooled at 10 K/ps", "note": "Over 34 values, with a standard error of about 0.05. In 4, the form lies over another that a wider search found at its site. In 1, the form relaxes to another structure in HSE06. In 16, the form leaves a lasting rearrangement of the film.", "r²SCAN, whole hole": 538.49, "r²SCAN, half a hole": 538.68, "LAK, whole hole": 538.45}, {"member": "In:Ga:Zn = 2:3:1, cooled at 10 K/ps", "note": "Over 36 values, with a standard error of about 0.05. In 15, the form leaves a lasting rearrangement of the film. In 6, the form lies over another that a wider search found at its site.", "r²SCAN, whole hole": 538.44, "r²SCAN, half a hole": 538.7, "LAK, whole hole": 538.41}], "agreement": {"margin": 0.07, "all methods": {"on_each_member's_sign": {"agree": 3, "disagree": 0}, "on_each_pair's_order": {"agree": 2, "disagree": 0, "too_close_to_tell": 1}}, "r²SCAN, half a hole against r²SCAN, whole hole": {"on_each_member's_sign": {"agree": 3, "disagree": 0}, "on_each_pair's_order": {"agree": 2, "disagree": 0, "too_close_to_tell": 1}, "mean_difference": 0.173, "mean_absolute_difference_as_percent_of_the_mean_size": 0.0, "mean_absolute_difference_in_changes_between_members_as_percent_of_their_mean_size": 65.5}, "LAK, whole hole against r²SCAN, whole hole": {"on_each_member's_sign": {"agree": 3, "disagree": 0}, "on_each_pair's_order": {"agree": 2, "disagree": 0, "too_close_to_tell": 1}, "mean_difference": -0.0333, "mean_absolute_difference_as_percent_of_the_mean_size": 0.0, "mean_absolute_difference_in_changes_between_members_as_percent_of_their_mean_size": 3.4}}}, {"quantity": "the mean over a film of the mean energy of the most changed O within 4 Å at charge 0, in eV", "methods_and_checks": ["Plane-wave PAW DFT in VASP 6.6.1, with the potentials In_d, Ga_d_GW, Zn, O and H, at 450 eV, in a periodic amorphous cell of about 72 metal atoms, made self-consistent at the one k-point (¼, ¼, ¼). Each run begins with a rough one in PBEsol, which in a charged cell gives a BRMIX warning, as it starts from neutral atoms. Every run is a single point at a structure that r²SCAN relaxed in our DFT code, in a cell that a learned potential had quenched. A defect's structure is a minimum from a search about one site. It needn't be the lowest there, nor its charge the stable one. The cell has one defect for about 100 O, and a uniform background cancels any charge. Its O are matched to the perfect film's by the least movement, which also names any vacant site, and a distance from the defect is from the nearest of that site and its H. The O K edge is the absorption of X-rays by one O's 1s electron, in the dipole approximation, as the mean of three polarisations. The cell is made self-consistent, without spin, with a whole 1s electron or half of one taken from that O and from the cell, in the meta-GGA r²SCAN or LAK. With that density held, the empty levels are found at four special k-points. A line's energy is its level, plus the cost in total energy of the whole hole in the same functional, plus one constant for each method, which puts crystalline ZnO's highest peak at 537.6 eV, the median of seven published spectra, which span 1.1 eV. Lines are Gaussians, 1 eV wide at half height, and there are no vibrations or excitations of a second electron. Everything is for 528 to 548 eV. The edge is where the cross-section first reaches 0.25 Mb, the mean energy is weighted by it, and a peak is a maximum that stands out by 3% of the highest. An initial-state shift is the depth of r²SCAN's 1s level with no hole, less the mean in the perfect cell. For that, the levels of the half of the atoms that lie furthest from the defect are aligned with the perfect cell's. The O is the hydroxyl's, or at a vacancy the one within 4 Å whose level the vacancy changes most, up or down. It's compared with the O at the same site of the perfect film. A film's spectrum would be the mean over all its O. In, Ga and Zn count as bonded to O within 2.65, 2.35 and 2.5 Å, and to H within 2.45, 2.2 and 2.25, and H to O within 1.3. At three sites in r²SCAN with a whole hole, a 3×3×3 mesh in place of the four k-points changed the cross-section by 1% on average, and moved the edge and peaks by at most 0.1 eV, though a faint peak can come or go. No larger cell was tried, and no second code has repeated a spectrum. Six measured peaks of crystalline β-Ga₂O₃, In₂O₃ and Mg(OH)₂ were compared with our nearest ones. On the scale that we had fixed beforehand, from the highest peaks of ZnO and MgO, r²SCAN's with a whole hole were 1.0 eV off on average, or 30% of the peaks' spacing, which misses our bar of 15%. That matched different peaks of MgO, so after seeing the spectra we set the scale here on ZnO alone. On it the miss is 0.5 eV (15%) with a whole hole in either functional, which is no fresh test. Half a hole does as well on the oxides, but gives no separate first peak in the hydroxide. The heights weren't checked, and we found no measured spectrum of a film like these or of a defect. Sites with no such form, which can be most of them, give no value. Two sites that lead to one form count once, and a quantity is over those that have it in all its methods. The methods share their atoms, so they can agree on a difference that is only the sample's scatter."], "members": [{"member": "In:Ga:Zn = 2:0:1, cooled at 30 K/ps", "note": "Over 23 values, with a standard error of about 0.04. In 9, the form is shallow in r²SCAN, and may ionise in a larger cell. In 7, the form leaves a lasting rearrangement of the film. In 2, the form relaxes to another structure in HSE06.", "r²SCAN, whole hole": 538.12, "r²SCAN, half a hole": 538.12, "LAK, whole hole": 538.1}, {"member": "In:Ga:Zn = 2:1:1, cooled at 10 K/ps", "note": "Over 33 values, with a standard error of about 0.05. In 4, the form leaves a lasting rearrangement of the film. In 3, the form is shallow in r²SCAN, and may ionise in a larger cell. In 1, the form lies over another that a wider search found at its site.", "r²SCAN, whole hole": 538.44, "r²SCAN, half a hole": 538.55, "LAK, whole hole": 538.42}, {"member": "In:Ga:Zn = 2:3:1, cooled at 10 K/ps", "note": "Over 32 values, with a standard error of about 0.06. In 1, the form is shallow in r²SCAN, and may ionise in a larger cell. In 3, the form leaves a lasting rearrangement of the film.", "r²SCAN, whole hole": 538.5, "r²SCAN, half a hole": 538.71, "LAK, whole hole": 538.47}], "agreement": {"margin": 0.08, "all methods": {"on_each_member's_sign": {"agree": 3, "disagree": 0}, "on_each_pair's_order": {"agree": 2, "disagree": 0, "too_close_to_tell": 1}}, "r²SCAN, half a hole against r²SCAN, whole hole": {"on_each_member's_sign": {"agree": 3, "disagree": 0}, "on_each_pair's_order": {"agree": 2, "disagree": 0, "too_close_to_tell": 1}, "mean_difference": 0.107, "mean_absolute_difference_as_percent_of_the_mean_size": 0.0, "mean_absolute_difference_in_changes_between_members_as_percent_of_their_mean_size": 55.3}, "LAK, whole hole against r²SCAN, whole hole": {"on_each_member's_sign": {"agree": 3, "disagree": 0}, "on_each_pair's_order": {"agree": 2, "disagree": 0, "too_close_to_tell": 1}, "mean_difference": -0.0233, "mean_absolute_difference_as_percent_of_the_mean_size": 0.0, "mean_absolute_difference_in_changes_between_members_as_percent_of_their_mean_size": 2.6}}}]}